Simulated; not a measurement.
{"formula": "Cd3Se2S", "space_group": "Cc", "property": "Pockels effect", "method": {"name": "r²SCAN perturbation theory for χ⁽²⁾, the Raman tensors and the Born charges, and r²SCAN+rVV10 finite displacements for the vibrations at Γ, in a clamped cell at 0 K and at low optical frequency", "program": "The DFT code, with our own scripts for combining those by Veithen, Gonze and Ghosez's formula", "known_error": "In our tests on three crystals whose gaps in r²SCAN are under 1.5 eV, CdSe's r was 0.9 times the measured one, GaAs's 1.4 times, and CuCl's had the wrong sign."}, "notes": ["r is in Voigt's notation, with x along a, y along b and z normal to both. Symmetry gives the entries that aren't listed, and all change sign in the inverted crystal.", "Each largest value is over all polarisations of the light and directions of the field. The field's sense, which isn't given, is the one that makes r positive, and its parts' signs follow that.", "A field E changes the refractive index n by −n³rE/2.", "The electrons' and the ions' parts are given for the six largest entries only.", "The remaining notes are on the crystal's structure and ground state.", "The gap in r²SCAN+rVV10 is typically 20 to 30% too narrow, by our tests."], "values": {"largest_r_pm_per_V": 4.21, "largest_n3r_pm_per_V": 64.5, "largest_n3r_over_the_permittivity_along_the_field_pm_per_V": 6.73, "of_the_largest_r": {"light_polarised": "at θ = 70° from z and φ = 120° from x", "field": "at θ = 71° from z and φ = 120° from x", "electrons_part_pm_per_V": 3.15, "ions_part_pm_per_V": 1.06, "clamped_permittivity_along_the_field": 9.58, "vibrations_that_give_most": [{"frequency_cm-1": 172, "part_pm_per_V": 0.49, "kinetic_energy": "64% on Se and 36% on Cd"}, {"frequency_cm-1": 170, "part_pm_per_V": 0.24, "kinetic_energy": "65% on Se and 35% on Cd"}, {"frequency_cm-1": 264, "part_pm_per_V": 0.14, "kinetic_energy": "88% on S"}]}, "of_the_largest_n3r_over_the_permittivity": {"light_polarised": "at θ = 71° from z and φ = 0° from x", "field": "at θ = 70° from z and φ = 0° from x", "refractive_index": 2.485, "r_pm_per_V": 4.2, "electrons_part_pm_per_V": 3.13, "ions_part_pm_per_V": 1.08, "clamped_permittivity_along_the_field": 9.59, "vibrations_that_give_most": [{"frequency_cm-1": 170, "part_pm_per_V": 0.46, "kinetic_energy": "65% on Se and 35% on Cd"}, {"frequency_cm-1": 268, "part_pm_per_V": 0.28, "kinetic_energy": "87% on S"}]}, "r_pm_per_V": {"r33": 4.19, "r11": -2.98, "r62": 2.97, "r21": 2.96, "r42": -2.13, "r23": -2.11, "r51": -2.1, "r13": -2.1, "r31": 0.02, "r53": 0.0}, "electrons_parts_pm_per_V": {"r33": 3.14, "r11": -2.21, "r62": 2.22, "r21": 2.22, "r42": -1.58, "r23": -1.58}, "ions_parts_pm_per_V": {"r33": 1.05, "r11": -0.77, "r62": 0.75, "r21": 0.74, "r42": -0.54, "r23": -0.52}, "refractive_indices_for_light_polarised": {"along b": 2.484, "at θ = 63° from z and φ = 0° from x": 2.485, "at θ = 27° from z and φ = 180° from x": 2.485}}, "structure": {"cell": {"a": 7.366, "b": 12.766, "c": 7.362, "beta": 109.42}, "sites": [["Cd", "4a", 0, 0.0779, 0], ["Cd", "4a", 0.0025, 0.2439, 0.5121], ["Cd", "4a", 0.0154, 0.4163, 0.0131], ["Se", "4a", 0.3802, 0.084, 0.1332], ["Se", "4a", 0.3814, 0.2524, 0.6327], ["S", "4a", 0.3809, 0.4185, 0.1338]], "relaxed_in": "r²SCAN+rVV10", "starting_structure": "a calculated one from the Alexandria database"}, "ground_state": {"method": "r²SCAN+rVV10", "program": "dft", "energy_above_hull_meV_per_atom": 3, "magnetic_order": "none"}, "notes_on_the_results": {"notes": ["The electrons' response keeps r²SCAN's own gap, which is about 1.2 eV on its k-mesh, though a mesh can miss the band edges. The cell is clamped, as above its acoustic resonances, so the part that a piezoelectric strain adds is left out.", "The product n³r is largest for about the same light and field as r."]}, "run_times": {"this_property": ["r²SCAN DFPT Raman tensors and χ⁽²⁾ with their ground state (12 atoms, 3×3×3 k-mesh, 8×8×8 k-mesh for the density and further k-points of its own for the field's response): 45 min on 16 vCPUs (AMD EPYC).", "r²SCAN+rVV10 finite-difference Γ-point phonons with their ground state (12 atoms, 80 k-points): 6.2 min on 16 vCPUs (AMD EPYC).", "r²SCAN DFPT permittivity and Born charges with their ground state (12 atoms, 80 k-points, 6×6×6 k-mesh for the density and further k-points of its own for the field's response): 3.9 min on 16 vCPUs (AMD EPYC).", "Together these used 15 vCPU-hours."]}}